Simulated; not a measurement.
{"material": "Hf0.5Zr0.5O2 with Sc on 3.12% of the cation sites and Ta on 3.12% of the cation sites, stress-free", "series": ["Hf0.5Zr0.5O2 with 1 X on cation sites and 1 Ta on cation sites, in a cell of 32 formula units, stress-free: the element X changes", "Hf0.5Zr0.5O2 with 1 Sc on cation sites and 1 X on cation sites, in a cell of 32 formula units, stress-free: the element X changes", "Fluorite oxides with 1 Sc on cation sites and 1 Ta on cation sites, in a cell of 32 formula units, stress-free: the host changes", "Hf0.5Zr0.5O2 with n Sc on cation sites and n Ta on cation sites, in a cell of 32 formula units, stress-free: the number n changes"], "method": "Plane-wave PAW DFT in our DFT code, with static nuclei, in a neutral periodic cell of 32 formula units, Hf15Zr15ScTaO64. Structures were searched with the learned potential PET-MAD, which also proposed the steps, and relaxed on r²SCAN+rVV10's forces at the k-point (¼, ¼, ¼). Values in r²SCAN, PBEsol and LDA are each relaxed again in that functional, on its own lattice, and HSE06's are single points on the r²SCAN+rVV10 structures. Energies, gaps and charges are taken on four k-points that include Γ, after a search for lower electronic states, which also tries spin in the main method, and in the others if the gap is narrow. A gap is between the last filled and the first empty level there, a defect's included. The smooth cutoff is centred at 570 eV, or 510 eV in HSE06. The cell's edges are free and its angles held, but for the monoclinic phase's own. The polar phase's long axis is a, its polar and spacer layers alternate along b, and its polar axis is c. Space groups are those of the pure oxides. Each phase was tested for a plateau by relaxing its atoms further, towards 0.001 eV/Å, and then its cell if they moved, and any fall of over 0.5 meV per formula unit was kept. The cations are in one fixed quasi-random arrangement. Coordinations are Hoppe's effective ones, with their weighted bond lengths. The search for the tetragonal phase leans against forms in which Hf and Zr lose their eighth bond, and of two searches for a sevenfold phase, one that keeps it whole is preferred to one that half collapses. Two cells' levels are lined up by the mean electrostatic potential at their O atoms. There is no vibrational, surface or interface energy.", "known_errors": ["The checks against measurements give mean differences, for r²SCAN+rVV10 unless another method is named. Our marks were set beforehand. A value's is in brackets, and changes between compositions or stresses have to be within 50% of their size, with 80% going the right way.", "The polar phase's lattice constants, against measured ones of HfO2 with Ce, Y or Zr and of ZrO2: 0.6% off on 16 values (mark 1%). This met our marks.", "The HSE06 gap, against a film of Hf0.5Zr0.5O2: 6% too high on 1 value (mark 10%). This met our marks.", "The tetragonal phase's energy over the monoclinic's at 0 K, against the heats of that change in hot HfO2 and ZrO2: 28% too high on 2 values (mark 30%); the change is 98% off. This missed our marks.", "Whether the dopants with which one lab found a high remanent polarisation (Y, La, Sr, Ba, Nd, Sm and Er) favour polar over monoclinic HfO2, at 6.25%, more than those with a low one (Al, Ga, In, Mg, Co and Ni): 42 of 42 pairs go the right way. This met our marks. The order within either group wasn't tested.", "Which way HfO2's phases move with more Y, Sr, Ba, Mg or Ce, against experiment: 5 of 6 go the right way. This met our marks. The wrong one is Mg's.", "Other dopants weren't checked, nor the effects of vacancies or strain.", "VASP's r²SCAN+rVV10 differs by 6% on 23 energies (of 36 meV per formula unit on average).", "In undoped crystals, on 33 energies (of 47 meV per formula unit on average), the differences from the RPA are 6% for r²SCAN+rVV10, 33% for r²SCAN, 13% for PBEsol, 35% for LDA and 50% for HSE06.", "A doped cell's stress-free phases are searched twice, the second time harder. So a lower form may remain.", "Another quasi-random arrangement of the dopants changed 84 energies between phases by 24% on average, and 28 meV per formula unit at most."], "energy_over_the_polar_phase_meV_per_formula_unit": {"monoclinic (P2₁/c)": {"r²SCAN+rVV10": -39.5, "r²SCAN": -56.1, "PBEsol": -57.0, "LDA": -44.9, "HSE06": -65.9, "methods_agree_on_the_sign": "yes"}, "antipolar orthorhombic (Pbca)": {"r²SCAN+rVV10": -16.7, "r²SCAN": -12.8, "PBEsol": -13.9, "LDA": -15.9, "HSE06": -10.3, "methods_agree_on_the_sign": "yes"}, "tetragonal (P4₂/nmc)": {"r²SCAN+rVV10": 54.2, "r²SCAN": 55.9, "PBEsol": 51.2, "LDA": 41.1, "HSE06": 54.1, "methods_agree_on_the_sign": "yes"}, "non-polar orthorhombic (Pbcn)": {"r²SCAN+rVV10": 78.9, "r²SCAN": 37.3, "PBEsol": 76.8, "HSE06": 10.8, "methods_agree_on_the_sign": "yes among these, but there is no value in LDA"}}, "lowest_of_these": {"r²SCAN+rVV10": "monoclinic", "r²SCAN": "monoclinic", "PBEsol": "monoclinic", "LDA": "monoclinic", "HSE06": "monoclinic"}, "r²SCAN+rVV10_over_the_polar_phase_in_two_other_quasi_random_arrangements_searched_once_meV_per_formula_unit": [{"monoclinic": -39.5, "antipolar": -16.9, "tetragonal": 52.6, "Pbcn": 78.2}, {"monoclinic": -40.1, "antipolar": -16.0, "tetragonal": 53.4, "Pbcn": 78.8}], "changes": {"from": "Hf0.5Zr0.5O2, stress-free", "the monoclinic (P2₁/c) phase's energy over the polar phase's, in meV per formula unit": {"r²SCAN+rVV10": -0.6, "r²SCAN": -0.4, "PBEsol": -0.6, "LDA": -0.7, "HSE06": -0.3, "methods_agree_on_the_sign": "too close to tell"}, "the antipolar orthorhombic (Pbca) phase's energy over the polar phase's, in meV per formula unit": {"r²SCAN+rVV10": 0.1, "r²SCAN": 0.2, "PBEsol": 0.1, "LDA": 0.0, "HSE06": 0.2, "methods_agree_on_the_sign": "too close to tell"}, "the tetragonal (P4₂/nmc) phase's energy over the polar phase's, in meV per formula unit": {"r²SCAN+rVV10": 0.3, "r²SCAN": -0.5, "PBEsol": 0.7, "LDA": 1.9, "HSE06": -0.1, "methods_agree_on_the_sign": "too close to tell"}, "the non-polar orthorhombic (Pbcn) phase's energy over the polar phase's, in meV per formula unit": {"r²SCAN+rVV10": -9.4, "r²SCAN": -9.2, "PBEsol": -8.7, "HSE06": -8.7, "methods_agree_on_the_sign": "yes among these, but there is no value in LDA"}, "the polar phase's gap, in eV": {"r²SCAN+rVV10": -0.38, "r²SCAN": -0.37, "PBEsol": -0.33, "LDA": -0.36, "HSE06": -0.39, "methods_agree_on_the_sign": "yes"}, "the polar phase's last filled and first empty levels, in eV": {"HSE06": [0.04, -0.35]}}, "phases": {"polar orthorhombic (Pca2₁)": {"search": "PET-MAD relaxed 51 starts, of which 51 kept this phase, and r²SCAN+rVV10 refined 2.", "r²SCAN+rVV10": {"a_b_c_A": [5.245, 5.033, 5.058], "volume_per_cation_site_A3": 33.38, "by_element": {"Sc": {"coordination": 6.7, "bond_A": 2.16, "bader_charge_e": 2.14}, "Hf": {"coordination": 6.8, "bond_A": 2.132, "bader_charge_e": 2.73}, "Zr": {"coordination": 6.8, "bond_A": 2.144, "bader_charge_e": 2.69}, "Ta": {"coordination": 6.6, "bond_A": 2.045, "bader_charge_e": 3.04}, "O": {"coordination": 3.4, "bond_A": 2.133, "bader_charge_e": -1.35}}, "mean_anion_shifts_from_fluorite_A": {"tetragonal_along_a": 0.354, "polar_along_c": 0.286, "antipolar_along_c": 0.284}, "rms_shift_from_the_pure_phase_A": 0.04}, "r²SCAN": {"a_b_c_A": [5.262, 5.044, 5.074]}, "PBEsol": {"a_b_c_A": [5.237, 5.028, 5.051]}, "LDA": {"a_b_c_A": [5.192, 4.99, 5.009]}, "gap_eV": {"r²SCAN+rVV10": 4.2, "r²SCAN": 4.21, "PBEsol": 3.7, "LDA": 3.69, "HSE06": 5.33}}, "monoclinic (P2₁/c)": {"search": "PET-MAD relaxed 51 starts, of which 51 kept this phase, and r²SCAN+rVV10 refined 2.", "r²SCAN+rVV10": {"a_b_c_A": [5.268, 5.103, 5.201], "angles_deg": [90.0, 90.0, 99.2], "volume_per_cation_site_A3": 34.5, "by_element": {"Sc": {"coordination": 6.6, "bond_A": 2.153, "bader_charge_e": 2.13}, "Hf": {"coordination": 6.7, "bond_A": 2.127, "bader_charge_e": 2.72}, "Zr": {"coordination": 6.7, "bond_A": 2.138, "bader_charge_e": 2.68}, "Ta": {"coordination": 6.6, "bond_A": 2.044, "bader_charge_e": 3.04}, "O": {"coordination": 3.4, "bond_A": 2.131, "bader_charge_e": -1.35}}}, "r²SCAN": {"a_b_c_A": [5.306, 5.127, 5.196], "angles_deg": [90.0, 90.0, 99.4]}, "PBEsol": {"a_b_c_A": [5.277, 5.106, 5.187], "angles_deg": [90.0, 90.0, 99.6]}, "LDA": {"a_b_c_A": [5.221, 5.06, 5.154], "angles_deg": [90.0, 90.0, 99.5]}, "gap_eV": {"r²SCAN+rVV10": 4.09, "r²SCAN": 4.07, "PBEsol": 3.56, "LDA": 3.56, "HSE06": 5.19}, "last_filled_and_first_empty_levels'_shifts_from_the_polar_phase_eV": {"HSE06": [0.02, -0.12]}}, "antipolar orthorhombic (Pbca)": {"search": "PET-MAD relaxed 51 starts, of which 51 kept this phase, and r²SCAN+rVV10 refined 2.", "r²SCAN+rVV10": {"a_b_c_A": [5.233, 5.005, 5.061], "volume_per_cation_site_A3": 33.14, "by_element": {"Sc": {"coordination": 6.8, "bond_A": 2.167, "bader_charge_e": 2.14}, "Hf": {"coordination": 6.9, "bond_A": 2.135, "bader_charge_e": 2.73}, "Zr": {"coordination": 6.8, "bond_A": 2.146, "bader_charge_e": 2.69}, "Ta": {"coordination": 6.7, "bond_A": 2.051, "bader_charge_e": 3.04}, "O": {"coordination": 3.4, "bond_A": 2.135, "bader_charge_e": -1.35}}}, "r²SCAN": {"a_b_c_A": [5.242, 5.019, 5.075]}, "PBEsol": {"a_b_c_A": [5.226, 5.0, 5.054]}, "LDA": {"a_b_c_A": [5.187, 4.961, 5.011]}, "gap_eV": {"r²SCAN+rVV10": 4.22, "r²SCAN": 4.2, "PBEsol": 3.7, "LDA": 3.71, "HSE06": 5.35}, "last_filled_and_first_empty_levels'_shifts_from_the_polar_phase_eV": {"HSE06": [-0.12, -0.11]}}, "tetragonal (P4₂/nmc)": {"search": "PET-MAD relaxed 67 starts, of which 67 kept this phase, and r²SCAN+rVV10 refined 9.", "r²SCAN+rVV10": {"a_b_c_A": [5.188, 5.06, 5.059], "volume_per_cation_site_A3": 33.2, "by_element": {"Sc": {"coordination": 6.5, "bond_A": 2.165, "bader_charge_e": 2.14}, "Hf": {"coordination": 6.6, "bond_A": 2.14, "bader_charge_e": 2.74}, "Zr": {"coordination": 6.7, "bond_A": 2.152, "bader_charge_e": 2.7}, "Ta": {"coordination": 4.6, "bond_A": 1.952, "bader_charge_e": 3.01}, "O": {"coordination": 3.3, "bond_A": 2.139, "bader_charge_e": -1.35}}, "rms_shift_from_the_pure_phase_A": 0.06, "share_of_Hf_and_Zr_with_eight_bonds_of_those_that_vacancies_allow": 1}, "r²SCAN": {"a_b_c_A": [5.214, 5.071, 5.07]}, "PBEsol": {"a_b_c_A": [5.173, 5.053, 5.052]}, "LDA": {"a_b_c_A": [5.106, 5.013, 5.012]}, "gap_eV": {"r²SCAN+rVV10": 4.44, "r²SCAN": 4.45, "PBEsol": 3.95, "LDA": 3.88, "HSE06": 5.58}, "last_filled_and_first_empty_levels'_shifts_from_the_polar_phase_eV": {"HSE06": [-0.17, 0.08]}}, "non-polar orthorhombic (Pbcn)": {"search": "PET-MAD relaxed 51 starts, of which 51 kept this phase, and r²SCAN+rVV10 refined 2.", "r²SCAN+rVV10": {"a_b_c_A": [5.689, 4.941, 5.2], "volume_per_cation_site_A3": 36.55, "by_element": {"Sc": {"coordination": 5.9, "bond_A": 2.108, "bader_charge_e": 2.15}, "Hf": {"coordination": 5.8, "bond_A": 2.08, "bader_charge_e": 2.74}, "Zr": {"coordination": 5.8, "bond_A": 2.095, "bader_charge_e": 2.71}, "Ta": {"coordination": 5.8, "bond_A": 1.986, "bader_charge_e": 3.06}, "O": {"coordination": 2.9, "bond_A": 2.084, "bader_charge_e": -1.36}}}, "r²SCAN": {"a_b_c_A": [5.73, 4.936, 5.224]}, "PBEsol": {"a_b_c_A": [5.695, 4.934, 5.196]}, "gap_eV": {"r²SCAN+rVV10": 4.76, "r²SCAN": 4.74, "PBEsol": 4.25, "HSE06": 5.89}, "last_filled_and_first_empty_levels'_shifts_from_the_polar_phase_eV": {"HSE06": [-0.4, 0.16]}}}, "r²SCAN+rVV10_structure_of_the_polar_phase": {"cell_A": [[10.49, 0.0, 0.0], [0.0, 10.066, 0.0], [0.0, 0.0, 10.116]], "fractional_positions": {"Sc": "0.0158 0.0082 0.0009", "Hf": "0.0169 0.0095 0.4991; 0.9846 0.2383 0.7502; 0.0153 0.5088 0.5012; 0.9835 0.7438 0.2517; 0.2666 0.2412 0.4996; 0.2655 0.7412 0.5007; 0.4854 0.2420 0.2522; 0.4841 0.2409 0.7502; 0.5166 0.5081 0.9999; 0.5170 0.5067 0.5013; 0.4836 0.7405 0.2490; 0.7346 0.0104 0.7509; 0.7672 0.2392 0.9993; 0.7673 0.2411 0.5008; 0.7677 0.7434 0.9999", "Zr": "0.9839 0.2392 0.2485; 0.0142 0.5083 0.0000; 0.9833 0.7448 0.7529; 0.2324 0.0087 0.2482; 0.2327 0.0085 0.7498; 0.2627 0.2395 0.9965; 0.2345 0.5080 0.7500; 0.2652 0.7439 0.9983; 0.5152 0.0095 0.0005; 0.5156 0.0079 0.4993; 0.4857 0.7409 0.7494; 0.7353 0.0096 0.2481; 0.7341 0.5092 0.2499; 0.7353 0.5072 0.7509; 0.7655 0.7421 0.5008", "Ta": "0.2329 0.5094 0.2498", "O": "0.1330 0.1481 0.1265; 0.1177 0.1454 0.3761; 0.1325 0.1455 0.6233; 0.1189 0.1479 0.8731; 0.0705 0.4155 0.1882; 0.1870 0.4131 0.4242; 0.0666 0.4086 0.6784; 0.1836 0.4117 0.9330; 0.1394 0.6400 0.1305; 0.1175 0.6424 0.3736; 0.1344 0.6439 0.6244; 0.1158 0.6441 0.8773; 0.0679 0.9081 0.1832; 0.1845 0.9102 0.4324; 0.0650 0.9113 0.6779; 0.1840 0.9098 0.9281; 0.3828 0.1126 0.1260; 0.3666 0.1065 0.3751; 0.3833 0.1073 0.6244; 0.3679 0.1050 0.8745; 0.3130 0.3500 0.1886; 0.4347 0.3387 0.4329; 0.3157 0.3389 0.6800; 0.4324 0.3406 0.9305; 0.3800 0.5998 0.1285; 0.3606 0.6016 0.3714; 0.3841 0.6050 0.6224; 0.3678 0.6053 0.8757; 0.3187 0.8400 0.1797; 0.4342 0.8357 0.4305; 0.3158 0.8385 0.6795; 0.4348 0.8389 0.9319; 0.6326 0.1473 0.1255; 0.6173 0.1468 0.3752; 0.6339 0.1455 0.6256; 0.6163 0.1457 0.8752; 0.5648 0.4103 0.1813; 0.6841 0.4100 0.4322; 0.5651 0.4099 0.6810; 0.6827 0.4094 0.9329; 0.6314 0.6459 0.1252; 0.6131 0.6435 0.3757; 0.6338 0.6428 0.6254; 0.6174 0.6447 0.8765; 0.5649 0.9113 0.1833; 0.6846 0.9118 0.4321; 0.5656 0.9117 0.6819; 0.6836 0.9119 0.9320; 0.8812 0.1061 0.1243; 0.8680 0.1062 0.3753; 0.8836 0.1041 0.6239; 0.8645 0.1091 0.8720; 0.8189 0.3427 0.1781; 0.9344 0.3402 0.4321; 0.8166 0.3382 0.6806; 0.9346 0.3399 0.9302; 0.8853 0.6084 0.1262; 0.8669 0.6054 0.3766; 0.8849 0.6055 0.6261; 0.8656 0.6046 0.8770; 0.8147 0.8378 0.1830; 0.9349 0.8399 0.4305; 0.8143 0.8401 0.6818; 0.9316 0.8391 0.9312"}}, "notes_on_the_results": {"doubts": ["In LDA, the Pbcn phase relaxed to a structure nearer to the polar phase. It ended 0.04 Å rms from the pure polar phase, with 0 atoms over 0.7 Å from its sites, and 1% of the way to the monoclinic phase."]}, "run_times": ["one phase's search with PET-MAD, and its r²SCAN+rVV10 relaxations in our DFT code, 3 runs (96 atoms): 191 to 854 s each on 4 vCPUs (AMD EPYC, Intel Xeon).", "one phase's search with PET-MAD, and its r²SCAN+rVV10 relaxations in our DFT code, 17 runs (96 atoms): 131 to 601 s each on 8 vCPUs (AMD EPYC).", "tighter r²SCAN+rVV10 relaxations of the phases in our DFT code, 15 runs (96 atoms): 57 to 368 s each on 8 vCPUs (AMD EPYC, Intel Xeon).", "r²SCAN+rVV10 single points in our DFT code, with a search for lower electronic states and Bader charges (96 atoms): 1,876 s on 16 vCPUs (Intel Xeon).", "the phases, bands and saddle relaxed again in r²SCAN, in our DFT code, with steps from PET-MAD (96 atoms): 2,449 s on 8 vCPUs (AMD EPYC).", "tighter r²SCAN relaxations of the phases in our DFT code (96 atoms): 472 s on 8 vCPUs (Intel Xeon).", "r²SCAN single points in our DFT code, with a search for lower electronic states (96 atoms): 515 s on 16 vCPUs (AMD EPYC).", "the phases, bands and saddle relaxed again in PBEsol, in our DFT code, with steps from PET-MAD (96 atoms): 1,289 s on 8 vCPUs (AMD EPYC).", "tighter PBEsol relaxations of the phases in our DFT code (96 atoms): 187 s on 8 vCPUs (AMD EPYC).", "PBEsol single points in our DFT code, with a search for lower electronic states (96 atoms): 133 s on 16 vCPUs (AMD EPYC).", "the phases, bands and saddle relaxed again in LDA, in our DFT code, with steps from PET-MAD (96 atoms): 1,907 s on 8 vCPUs (AMD EPYC).", "tighter LDA relaxations of the phases in our DFT code (96 atoms): 145 s on 8 vCPUs (AMD EPYC).", "LDA single points in our DFT code, with a search for lower electronic states (96 atoms): 101 s on 16 vCPUs (AMD EPYC).", "HSE06 single points in our DFT code, with a search for lower electronic states (96 atoms): 92 s on one H200.", "r²SCAN+rVV10 single points in our DFT code, with a search for lower electronic states, 3 runs (96 atoms): 122 to 163 s each on 16 vCPUs (AMD EPYC, Intel Xeon).", "HSE06 single points in our DFT code, with a search for lower electronic states (96 atoms): 91 s on one H100."]}